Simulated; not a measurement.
{"formula": "LiNiPtO4", "space_group": "Imma", "property": "orbital make-up of the electronic states", "method": {"name": "r²SCAN+U (U = 2.4 eV on Ni), with Löwdin's projections of the states", "program": "our DFT code", "known_error": "In our tests on eleven compounds of Cr to Ni, VASP's U, which acts on other orbitals than our DFT code's, gave the d states 1 to 9 points more of the valence edge, in one made the lowest empty state another band's, and moved the d states' centre up by up to 0.4 eV and the anion's p down by up to 0.6 in the five where those were compared, while another choice of orbitals often changes a share by 10 to 60% of itself."}, "notes": ["Our DFT code projects the states on free atoms' orbitals, made orthogonal by Löwdin's method, and our own script averages over energy, so counts and shares are approximate.", "A shell's centre is the mean energy of the middle 80% of its filled states, over all its element's atoms, and its marks are the means around their 10% and 90% points. Its count includes its share of the bonds, so a formally empty shell has one too.", "What a shell has below the lowest energy that is counted, as in the 2s bands of N, O and F, is left out, so its count can be short.", "Energies are from the valence-band top, and states are counted down to −12 eV. A shell may have gaps between its marks, so its centre is a mean and needn't be a level. Weight in a distant band can pull a mark far out, and the centre too.", "The U lowers the filled states of the shell that it acts on and raises the empty ones, so these figures depend on its size.", "The shares of the highest filled and the lowest empty state are means over any states that are degenerate with them. Those within 0.3 eV can differ, since a flatter band nearby can outweigh that state.", "The rest of the states lies in shells that aren't named, such as most elements' outer s, or in no orbital, as between the atoms. Most metals' empty p shells aren't projected on, so their neighbours' counts and shares take in part of that weight.", "These states are calculated without spin–orbit coupling, which would split Pt 5d.", "The remaining notes are on the crystal's structure and ground state.", "In our tests on oxides, the gap in r²SCAN with a U missed measured ones by 0.5 eV on average, and was about as often too wide as too narrow.", "r²SCAN+U can choose the wrong magnetic order, or give one to a crystal that really has none."], "caution": "The crystal's structure or ground state is in some doubt; see the notes after the results.", "values": {"filled_shells": {"Ni 3d": {"electrons_per_atom": 8.1, "centre_eV": -3.61, "lower_mark_eV": -6.2, "upper_mark_eV": -1.8}, "Pt 5d": {"electrons_per_atom": 7.6, "centre_eV": -3.83, "lower_mark_eV": -6.9, "upper_mark_eV": -0.7}, "O 2p": {"electrons_per_atom": 5.0, "centre_eV": -3.86, "lower_mark_eV": -6.7, "upper_mark_eV": -1.1}}, "shares_within_0.3_eV_of_the_valence_band_top_percent": {"O 2p": 55, "Pt 5d": 38, "Ni 3d": 4, "the rest": 3}, "shares_within_0.3_eV_of_the_conduction_band_bottom_percent": {"O 2p": 52, "Ni 3d": 35, "Pt 5d": 9, "the rest": 5}, "shares_of_the_highest_filled_state_percent": {"O 2p": 52, "Pt 5d": 46, "the rest": 2}, "shares_of_the_lowest_empty_state_percent": {"O 2p": 47, "Ni 3d": 36, "Pt 5d": 9, "the rest": 7}}, "structure": {"cell": {"a": 5.666, "b": 6.096, "c": 8.559}, "sites": [["Li", "4e", 0, 0.25, 0.6373], ["Ni", "4c", 0.25, 0.25, 0.25], ["Pt", "4a", 0, 0, 0], ["O", "8h", 0, 0.0385, 0.2319], ["O", "8i", 0.2328, 0.25, 0.0044]], "relaxed_in": "r²SCAN+U (U = 2.4 eV on Ni)", "starting_structure": "a calculated one from the Alexandria database"}, "ground_state": {"method": "r²SCAN+U", "program": "our DFT code", "energy_above_hull_meV_per_atom": 0, "magnetic_order": "antiferromagnetic", "kind_of_order_is_decided_in_this_method": false}, "notes_on_the_results": {"notes": ["The remaining notes are on the crystal's structure and ground state.", "The magnetic order is undecided, since the lowest states are too close to rank with confidence.", "The gap depends on the order: in r²SCAN+U and on the same k-points, another state, with a net moment of 1.0 μB per formula unit, has a gap that is 0.06 eV narrower.", "The electrons with a U may settle in several states, and this is the lowest that a search found in this cell."]}, "run_times": {"this_property": ["Our DFT code, r²SCAN+U single point with density of states (28 atoms, 100 k-points, 630-point k-mesh for the density of states, spin-polarised): 2.9 min on 16 vCPUs (Intel Xeon)."]}}